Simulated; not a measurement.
{"formula": "Nb2VTe4", "space_group": "C2/m", "property": "orbital make-up of the electronic states", "method": {"name": "r²SCAN, with Löwdin's projections of the states", "program": "our DFT code", "known_error": "In our tests on 61 crystals, our DFT code and VASP agreed within 0.05 eV on a centre and 1 point on a share nine times in ten, but another choice of orbitals often changes a share by 10 to 60% of itself, and typically moves a centre by 0.1 eV, or by 0.3 for an early metal's d and 0.7 for a metal's p."}, "notes": ["Our DFT code projects the states on free atoms' orbitals, made orthogonal by Löwdin's method, and our own script averages over energy, so counts and shares are approximate.", "A shell's centre is the mean energy of the middle 80% of its filled states, over all its element's atoms, and its marks are the means around their 10% and 90% points. Its count includes its share of the bonds, so a formally empty shell has one too.", "Energies are from the Fermi level, and states are counted down to −17 eV. A shell may have gaps between its marks, so its centre is a mean and needn't be a level. Weight in a distant band can pull a mark far out, and the centre too.", "Densities of states are of both spins, and are converged to about 5%, except beside narrow peaks and in dips. Those at the Fermi level are averaged over about 0.1 eV, so beside a steep edge they take in its tail.", "The rest of the states lies in shells that aren't named, such as most elements' outer s, or in no orbital, as between the atoms. Most metals' empty p shells aren't projected on, so their neighbours' counts and shares take in part of that weight.", "These states are calculated without spin–orbit coupling, which would split Te 5p.", "The remaining notes are on the crystal's structure and ground state.", "A non-collinear magnetic order, of which none was calculated, may be lower.", "r²SCAN can give a metal moments that are too large, or that the real one lacks, and can choose the wrong order."], "caution": "The crystal's structure or ground state is in some doubt; see the notes after the results.", "values": {"filled_shells": {"Nb 4d": {"electrons_per_atom": 4.3, "centre_eV": -2.34, "lower_mark_eV": -6.5, "upper_mark_eV": -0.5}, "V 3d": {"electrons_per_atom": 3.9, "centre_eV": -1.63, "lower_mark_eV": -4.0, "upper_mark_eV": -0.5}, "Te 5s": {"electrons_per_atom": 1.7, "centre_eV": -11.76, "lower_mark_eV": -12.6, "upper_mark_eV": -9.2}, "Te 5p": {"electrons_per_atom": 4.3, "centre_eV": -3.49, "lower_mark_eV": -5.4, "upper_mark_eV": -1.6}}, "states_at_the_fermi_level_per_eV_per_atom": 0.43, "mean_states_per_eV_per_atom_in_ranges_from_the_fermi_level": {"−1.5 to 0 eV": 0.71, "−0.3 to 0 eV": 0.47, "0 to 0.3 eV": 0.45, "0 to 1.5 eV": 0.5}, "shares_at_the_fermi_level_percent": {"Nb 4d": 48, "V 3d": 27, "Te 5p": 20, "Te 5s": 1, "the rest": 3}, "states_at_the_fermi_level_per_eV_per_atom_of_its_element": {"Nb 4d": 0.74, "V 3d": 0.83, "Te 5s": 0.01, "Te 5p": 0.15}}, "structure": {"cell": {"a": 14.824, "b": 3.77, "c": 6.81, "beta": 116.12}, "sites": [["Nb", "4i", 0.255, 0, 0.3259], ["V", "2a", 0, 0, 0], ["Te", "4i", 0.1007, 0, 0.4477], ["Te", "4i", 0.3608, 0, 0.0222]], "relaxed_in": "r²SCAN", "starting_structure": "a calculated one from the Alexandria database"}, "ground_state": {"method": "r²SCAN", "program": "our DFT code", "energy_above_hull_meV_per_atom": 9, "magnetic_order": "antiferromagnetic"}, "notes_on_the_results": {"notes": ["Within 1.5 eV of the Fermi level the density of states, per eV and atom and averaged over about 0.1 eV, is highest (1.37) at −1.05 eV. It stays above half of that from −1.33 to −0.73 eV. Within 1.5 eV of the Fermi level it is lowest (0.13) at +0.40 eV.", "The remaining notes are on the crystal's structure and ground state.", "In its magnetic order, a distortion shifts atoms by up to 0.02 Å, which is averaged out in the structure that is given."]}, "run_times": {"this_property": ["Our DFT code, r²SCAN single point with density of states (14 atoms, 180 k-points, 990-point k-mesh for the density of states, spin-polarised): 2.9 min on 16 vCPUs (AMD EPYC)."]}}